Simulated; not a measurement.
{"formula": "AgSn4Se8", "space_group": "R-3m", "property": "orbital make-up of the electronic states", "method": {"name": "r²SCAN+rVV10, with Löwdin's projections of the states", "program": "our DFT code", "known_error": "In our tests on 61 crystals, our DFT code and VASP agreed within 0.05 eV on a centre and 1 point on a share nine times in ten, but another choice of orbitals often changes a share by 10 to 60% of itself, and typically moves a centre by 0.1 eV, or by 0.3 for an early metal's d and 0.7 for a metal's p."}, "notes": ["Our DFT code projects the states on free atoms' orbitals, made orthogonal by Löwdin's method, and our own script averages over energy, so counts and shares are approximate.", "A shell's centre is the mean energy of the middle 80% of its filled states, over all its element's atoms, and its marks are the means around their 10% and 90% points. Its count includes its share of the bonds, so a formally empty shell has one too.", "Energies are from the Fermi level, and states are counted down to −12 eV, or −17 for Sn 5s, Sn 5p and Se 4p. A shell may have gaps between its marks, so its centre is a mean and needn't be a level. Weight in a distant band can pull a mark far out, and the centre too.", "Densities of states are of both spins, and are converged to about 5%, except beside narrow peaks and in dips. Those at the Fermi level are averaged over about 0.1 eV, so beside a steep edge they take in its tail.", "The rest of the states lies in shells that aren't named, such as most elements' outer s, or in no orbital, as between the atoms. Most metals' empty p shells aren't projected on, so their neighbours' counts and shares take in part of that weight.", "These states are calculated without spin–orbit coupling, which would split Se 4p and Sn 5p."], "structure": {"cell": {"a": 7.74, "c": 19.505}, "sites": [["Ag", "3a", 0, 0, 0], ["Sn", "3b", 0, 0, 0.5], ["Sn", "9d", 0.5, 0, 0.5], ["Se", "6c", 0, 0, 0.2474], ["Se", "18h", 0.1642, 0.8358, 0.0848]], "relaxed_in": "r²SCAN+rVV10", "starting_structure": "a calculated one from the Alexandria database"}, "values": {"filled_shells": {"Ag 4d": {"electrons_per_atom": 9.8, "centre_eV": -4.31, "lower_mark_eV": -5.3, "upper_mark_eV": -2.7}, "Sn 5s": {"electrons_per_atom": 1.4, "centre_eV": -8.0, "lower_mark_eV": -13.2, "upper_mark_eV": -3.9}, "Sn 5p": {"electrons_per_atom": 2.0, "centre_eV": null, "lower_mark_eV": null, "upper_mark_eV": -2.5}, "Se 4p": {"electrons_per_atom": 4.5, "centre_eV": -3.13, "lower_mark_eV": -6.4, "upper_mark_eV": -1.4}}, "states_at_the_fermi_level_per_eV_per_atom": 0.15, "mean_states_per_eV_per_atom_in_ranges_from_the_fermi_level": {"−1.5 to 0 eV": 0.3, "−0.3 to 0 eV": 0.12, "0 to 0.3 eV": 0.2, "0 to 1.5 eV": 0.36}, "shares_at_the_fermi_level_percent": {"Se 4p": 54, "Sn 5s": 32, "Sn 5p": 4, "Ag 4d": 2, "the rest": 8}, "states_at_the_fermi_level_per_eV_per_atom_of_its_element": {"Ag 4d": 0.037, "Sn 5s": 0.16, "Sn 5p": 0.02, "Se 4p": 0.14}}, "ground_state": {"method": "r²SCAN+rVV10", "program": "our DFT code", "energy_above_hull_meV_per_atom": 2, "magnetic_order": "none"}, "notes_on_the_results": {"notes": ["Part of Sn 5p lies far down, among the s bands, which pull its lower mark down to −13.8 eV, and can pull its centre too, which comes out at −5.90 eV, so neither is given as a value.", "Within 1.5 eV of the Fermi level the density of states, per eV and atom and averaged over about 0.1 eV, is highest (1.17) at the lower end of that range. Within 1.5 eV of the Fermi level it is lowest (0.059) at −0.50 eV."]}, "run_times": {"this_property": ["Our DFT code, r²SCAN+rVV10 single point with density of states (13 atoms, 6×6×6 k-mesh, 11×11×11 k-mesh for the density of states): 35 s on 16 vCPUs (AMD EPYC)."]}}